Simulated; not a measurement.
{"formula": "PdCu14Al", "space_group": "Amm2", "property": "relaxed structure and formation energy", "method": {"name": "r²SCAN", "program": "dft", "known_error": "On alloys and other crystals with few anions or none in our tests, it missed measured formation enthalpies by 0.05 eV per atom and volumes by 1.5% on average. Its competing phases and elements may have used any of our builds. Put on one zero, their energies agreed within 0.13 meV per atom in nine of ten, but about one magnetic run in fifty ended in another state."}, "notes": ["A learned potential took the relaxation's first steps, and DFT finished it. No distortion of lower symmetry was looked for, except any that an order of spins or orbitals brings, so the crystal may be unstable against one.", "The hull is built from a list of measured and predicted phases of these elements, in the same method. Most of those were relaxed by a learned potential and then loosely by DFT, which in a few left the potential's cell as it was.", "In our tests the cohesive energies of 22 transition metals missed by 0.4 eV per atom on average, and a compound carries its elements' errors in proportion.", "The states at the Fermi level are averaged over about 0.1 eV.", "A label such as Cu1 counts that element's sites, in the structure's order.", "The formation energy is relative to fcc Pd (ferromagnetic in r²SCAN, unlike the real metal; the moments lower that metal by about 10 meV per Pd atom), fcc Cu and fcc Al.", "Our list of phases has no other structure of this formula, so none was compared."], "values": {"formation_energy_eV_per_atom": -0.08, "energy_above_hull_meV_per_atom": 35, "cohesive_energy_eV_per_atom": 3.97, "band_gap_eV": 0.0, "states_at_fermi_level_per_eV_per_atom": 0.29, "unenhanced_sommerfeld_coefficient_mJ_per_K2_per_mol_of_atoms": 0.68, "density_g_per_cm3": 8.96, "volume_Å3_per_atom": 11.85, "magnetic_order": "none", "dimensions_of_bonding": 3, "is_polar": true, "nearest_neighbours_Å": {"Cu–Cu": 2.51, "Pd–Al": 2.54}, "neighbours": {"Pd": "2 Al at 2.54 Å and 10 Cu (4 at 2.56, 2 at 2.61 and 4 at 2.62 Å) [anticuboctahedron]", "Cu1, Cu2 and Cu6": "12 Cu at 2.51 to 2.58 Å [anticuboctahedron]", "Cu3": "11 Cu at 2.54 to 2.57 Å and 1 Al at 2.57 Å [cuboctahedron]", "Cu4": "11 Cu at 2.51 to 2.61 Å and 1 Pd at 2.61 Å [cuboctahedron]", "Cu5": "8 Cu at 2.54 to 2.61 Å, 2 Al at 2.55 and 2.57 Å and 2 Pd at 2.56 Å [anticuboctahedron]", "Cu7": "10 Cu at 2.51 to 2.60 Å, 1 Al at 2.61 Å and 1 Pd at 2.62 Å [cuboctahedron]", "Al": "2 Pd at 2.54 Å and 10 Cu (2 at 2.55, 4 at 2.57 and 4 at 2.61 Å) [anticuboctahedron]"}, "lowest_mixture_of_other_formulas": [{"formula": "Cu", "share_of_atoms": 0.875}, {"formula": "PdAl", "space_group": "P2_13", "share_of_atoms": 0.125, "formation_energy_eV_per_atom": -0.926, "structure_is_from": "the Materials Project"}], "energy_above_that_mixture_meV_per_atom": 35}, "structure": {"cell": {"a": 8.387, "b": 5.084, "c": 8.89}, "sites": [["Pd", "2a", 0, 0, 0], ["Cu", "2b", 0.5, 0, 0.1711], ["Cu", "2b", 0.5, 0, 0.6696], ["Cu", "4c", 0.2504, 0, 0.3349], ["Cu", "4c", 0.2562, 0, 0.8335], ["Cu", "4d", 0, 0.2494, 0.2505], ["Cu", "4e", 0.5, 0.2482, 0.4195], ["Cu", "8f", 0.2565, 0.2485, 0.5863], ["Al", "2a", 0, 0, 0.502]], "relaxed_in": "r²SCAN", "before_relaxation": {"source": "a calculated one from the Alexandria database", "space_group": "Amm2", "cell": {"a": 8.48, "b": 5.14, "c": 9.05}, "sites": [["Pd", "2a", 0, 0, 0], ["Cu", "2b", 0.5, 0, 0.1731], ["Cu", "2b", 0.5, 0, 0.6713], ["Cu", "4c", 0.25, 0, 0.3367], ["Cu", "4c", 0.2559, 0, 0.8349], ["Cu", "4d", 0, 0.2495, 0.2506], ["Cu", "4e", 0.5, 0.2485, 0.4214], ["Cu", "8f", 0.2557, 0.2484, 0.588], ["Al", "2a", 0, 0, 0.5023]]}}, "notes_on_the_results": {"notes": ["The relaxed crystal is itself among the listed phases, one from Alexandria.", "No lower state came from starting with parallel spins."]}, "run_times": {"relaxation_and_ground_state": ["The learned potential PET-MAD, first guess at the structure, which DFT may not use (16 atoms): 9 s on 4 vCPUs (AMD EPYC).", "r²SCAN single point, 2 runs (16 atoms): 41 s (48 k-points, spin-polarised) and 44 s (180 k-points, light settings) on 4 vCPUs (Intel Xeon).", "r²SCAN single point, 3 runs (16 atoms): from 15 s (180 k-points, spin-polarised, light settings) to 1.9 min (1,200 k-points) on 16 vCPUs (Intel Xeon), summing to 2.7 min.", "r²SCAN relaxation, 2 runs (16 atoms, 4 steps): 29 s (240 k-points) and 80 s (1,200 k-points) on 16 vCPUs (Intel Xeon).", "r²SCAN single point with band energies (16 atoms, 256 k-points, bands at 222 k-points): 48 s on 16 vCPUs (Intel Xeon).", "Together these used 92 vCPU-minutes."]}}